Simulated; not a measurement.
{"formula": "C15H9NO6", "space_group": "P2_1/m", "property": "electric field gradients and quadrupole couplings", "method": {"name": "r²SCAN+rVV10", "program": "dft", "known_error": "In our tests on 74 crystals, 83 quadrupole couplings of various elements lay typically 10% from the measured ones, and within 25% four times in five, though small ones can be far off."}, "notes": ["The gradients are for atoms at rest. Vzz is the tensor's principal value of largest size. A coupling is the size of eQVzz/h, for the isotope's tabulated quadrupole moment Q (Stone, IAEA, INDC(NDS)-0833, 2021). A site's number counts its element's sites in the structure's order.", "Our tests had no ²H, and no ¹⁴N in a molecule. Where water or a CH₃, NH₃ or NH₄ group turns, a measured coupling is an average, and can be far smaller."], "caution": "Some of these results are doubtful; see the notes after them.", "values": {"sites": {"C1": {"Vzz_1e21_V_per_m2": 4.22, "asymmetry": 0.24}, "C2": {"Vzz_1e21_V_per_m2": -4.01, "asymmetry": 0.8}, "C3": {"Vzz_1e21_V_per_m2": 1.55, "asymmetry": 0.38}, "C4": {"Vzz_1e21_V_per_m2": -3.76, "asymmetry": 0.13}, "C5": {"Vzz_1e21_V_per_m2": 2.66, "asymmetry": 0.38}, "C6": {"Vzz_1e21_V_per_m2": 2.82, "asymmetry": 0.23}, "C7": {"Vzz_1e21_V_per_m2": 1.93, "asymmetry": 0.88}, "C8": {"Vzz_1e21_V_per_m2": 4.79, "asymmetry": 0.08}, "C9": {"Vzz_1e21_V_per_m2": 2.82, "asymmetry": 0.34}, "C10": {"Vzz_1e21_V_per_m2": 3.52, "asymmetry": 0.14}, "C11": {"Vzz_1e21_V_per_m2": 3.58, "asymmetry": 0.02}, "H1": {"Vzz_1e21_V_per_m2": 2.93, "asymmetry": 0.11, "isotope": "2H", "quadrupole_coupling_size_MHz": 0.203, "highest_NQR_line_MHz": 0.158}, "H2": {"Vzz_1e21_V_per_m2": 3.61, "asymmetry": 0.19, "isotope": "2H", "quadrupole_coupling_size_MHz": 0.249, "highest_NQR_line_MHz": 0.199}, "H3": {"Vzz_1e21_V_per_m2": 2.71, "asymmetry": 0.07, "isotope": "2H", "quadrupole_coupling_size_MHz": 0.187, "highest_NQR_line_MHz": 0.144}, "H4": {"Vzz_1e21_V_per_m2": 2.71, "asymmetry": 0.11, "isotope": "2H", "quadrupole_coupling_size_MHz": 0.188, "highest_NQR_line_MHz": 0.146}, "H5": {"Vzz_1e21_V_per_m2": 3.09, "asymmetry": 0.04, "isotope": "2H", "quadrupole_coupling_size_MHz": 0.214, "highest_NQR_line_MHz": 0.162}, "H6": {"Vzz_1e21_V_per_m2": 2.89, "asymmetry": 0.05, "isotope": "2H", "quadrupole_coupling_size_MHz": 0.2, "highest_NQR_line_MHz": 0.152}, "H7": {"Vzz_1e21_V_per_m2": 2.88, "asymmetry": 0.05, "isotope": "2H", "quadrupole_coupling_size_MHz": 0.199, "highest_NQR_line_MHz": 0.152}, "O1": {"Vzz_1e21_V_per_m2": -17.4, "asymmetry": 0.96, "isotope": "17O", "quadrupole_coupling_size_MHz": 10.8, "highest_NQR_line_MHz": 2.87}, "O2": {"Vzz_1e21_V_per_m2": 12.6, "asymmetry": 0.14, "isotope": "17O", "quadrupole_coupling_size_MHz": 7.79, "highest_NQR_line_MHz": 2.33}, "O3": {"Vzz_1e21_V_per_m2": -20.5, "asymmetry": 0.91, "isotope": "17O", "quadrupole_coupling_size_MHz": 12.7, "highest_NQR_line_MHz": 3.4}, "O4": {"Vzz_1e21_V_per_m2": -21.5, "asymmetry": 0.81, "isotope": "17O", "quadrupole_coupling_size_MHz": 13.3, "highest_NQR_line_MHz": 3.64}, "O5": {"Vzz_1e21_V_per_m2": -17.0, "asymmetry": 0.29, "isotope": "17O", "quadrupole_coupling_size_MHz": 10.5, "highest_NQR_line_MHz": 3.1}, "N": {"Vzz_1e21_V_per_m2": -2.29, "asymmetry": 0.55, "Vzz_axis": "at 59° to its shortest bond (to O)", "isotope": "14N", "quadrupole_coupling_size_MHz": 1.13, "highest_NQR_line_MHz": 1.01}}}, "structure": {"cell": {"a": 7.383, "b": 7.713, "c": 11.255, "beta": 94.1}, "sites": [["C", "2e", 0.0108, 0.25, 0.1583], ["C", "2e", 0.0238, 0.25, 0.8343], ["C", "2e", 0.031, 0.25, 0.0335], ["C", "2e", 0.2057, 0.25, -0.0038], ["C", "2e", 0.8711, 0.25, 0.2309], ["C", "2e", 0.9028, 0.25, 0.364], ["C", "2e", 0.914, 0.25, 0.9251], ["C", "4f", 0.181, 0.5928, 0.5735], ["C", "4f", 0.2735, 0.6591, 0.4714], ["C", "4f", 0.3586, 0.5664, 0.3853], ["C", "4f", 0.4429, 0.6593, 0.2991], ["H", "2e", 0.0029, 0.25, 0.7388], ["H", "2e", 0.1186, 0.25, 0.478], ["H", "2e", 0.1407, 0.25, 0.2101], ["H", "2e", 0.3375, 0.25, 0.0447], ["H", "2e", 0.7686, 0.25, 0.9169], ["H", "4f", 0.3592, 0.0737, 0.3855], ["H", "4f", 0.5116, 0.5908, 0.2313], ["O", "2e", 0.0919, 0.25, 0.3917], ["O", "2e", 0.2035, 0.25, 0.8776], ["O", "2e", 0.574, 0.25, 0.2697], ["O", "2e", 0.6372, 0.25, 0.0842], ["O", "4f", 0.1614, 0.0569, 0.603], ["N", "2e", 0.6854, 0.25, 0.1913]], "relaxed_in": "r²SCAN+rVV10", "starting_structure": "a measured one from the Crystallography Open Database"}, "ground_state": {"method": "r²SCAN+rVV10", "program": "dft", "energy_above_hull_meV_per_atom": 413, "magnetic_order": "none"}, "notes_on_the_results": {"notes": ["By Löwdin's projections, N's p orbital along the axis of Vzz holds 1.13 electrons, and the two across it 1.07 each on average. These counts move charge from anions to cations, so they compare only between sites with like neighbours, and to about 0.03 electron. In our tests an imbalance of under 0.2 electron followed the gradient poorly.", "Where the asymmetry is near 1, Vzz's sign and axis say little.", "The remaining notes are on the crystal's structure and ground state.", "Its volume ends 6% smaller than in the measured structure from which it began. The calculation leaves out thermal and zero-point expansion.", "In our tests on crystals of molecules, so narrow a gap in r²SCAN+rVV10 was typically 25 to 40% narrower than HSE06's, which may itself be too narrow."]}, "run_times": {"this_property": ["r²SCAN+rVV10 single point with electric field gradients (62 atoms, 60 k-points): 22 s on 16 vCPUs (Intel Xeon).", "r²SCAN+rVV10 single point (62 atoms, 60 k-points): 49 s on 16 vCPUs (Intel Xeon).", "Together these used 19 vCPU-minutes."]}}